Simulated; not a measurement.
{"about": "The threshold displacement energy is the least kinetic energy that one atom of a crystal has to be given for a defect to be left behind. It decides which ions and electrons damage the crystal in plasma etching, ion implantation and electron microscopy, and it depends strongly on the direction of the kick.", "case": "N on a threefold axis, bonded to 3 Si, in Si3N4 (β-Si₃N₄ structure), kicked in one direction (about 3° off [1 1 −2 0], 22° from pointing at a bonded neighbour)", "series": ["Displacing N on a threefold axis, bonded to 3 Si, in Si3N4 (β-Si₃N₄ structure), as the kick's direction (indexed in hexagonal axes) changes", "Displacing an atom X on a threefold axis, bonded to 3 A, in crystals A3X4 of the β-Si₃N₄ structure, with the kick's direction fixed (about 3° off [1 1 −2 0], 22° from pointing at a bonded neighbour), as the crystal changes"], "method": "Born–Oppenheimer molecular dynamics in r²SCAN, in VASP (plane waves to 400 eV, the PAW files Si_GW, N_GW_new, the Γ point alone, no spin, and Gaussian smearing of 0.1 eV), in a cell of 182 atoms at the lattice constants of r²SCAN. One atom of the relaxed crystal is given the kick, and our own velocity Verlet integrator moves the atoms on VASP's forces. Friction on the half of the atoms that lie farthest from the kick stands in for the rest of the crystal. A trajectory ends once every atom is back on a site of its own element, though not necessarily its first one, or once the damage has stopped changing. What is left is then relaxed, and counts as damage if an atom is still out of place and the cell lies over 0.5 eV above the perfect one. The kick is raised in strides of 20%, or more while no atom gets far, and the first stride that leaves damage is halved. Where an atom first went over 1.8 bonds and came back, at under two thirds of the threshold, the kicks 9.5% on either side are tried too.", "limits": "The nuclei are classical and start at rest, with no thermal or zero-point motion, which would blur the threshold. The electrons stay in their lowest state without spin, so excited states and doping play no part. The cell as a whole is neutral, though a vacancy and an interstitial in it can take opposite charges. Damage counts as lasting if it's still there at the end, however small the barrier to its healing, so much of it may not survive at room temperature. A stronger kick doesn't always leave more damage, and a narrow window of damage can be missed between the kicks that were tried, or below them.", "tests_of_the_method": "The cell's size, the friction and the rules for ending a trajectory were tested without DFT, on 180 thresholds in eight classical models of Si, diamond, SiC, GaN, CdTe, quartz and MgO, against longer runs in cells of about 4,000 atoms with no friction, and with the damage relaxed in both. Of the thresholds for any damage, 60% were the same and 86% within 20%, but 8% differed by over a factor of 1.5, and those for a vacancy and an interstitial did about as well. In the same models a search in steps of 9.5% found a lower window of damage in a tenth of the cases, a median 30% lower. The PAW files' errors at short range are from two free atoms' energy in r²SCAN, in VASP at 400 eV, less that with all electrons, in PySCF. Of 24 relaxed vacancy–interstitial pairs that were drawn at random (in Al2O3, AlN, GaAs, Ge, MgO, Si3N4, SiC, SiGe, SiO2), and run for 0.5 ps at about 250 K, 24 lasted. ", "lab_check": "In crystals of this sort these thresholds haven't been checked against measurements. In oxides, the same method's least thresholds for O came out 60% and 72% under two measured ones.", "crystal_in_r²SCAN": {"name": "Si3N4 (β-Si₃N₄ structure)", "axes_in_which_directions_are_indexed_Å": {"a": [7.602, 0.0, 0.0], "b": [-3.801, 6.584, 0.0], "c": [0.0, 0.0, 2.905]}, "volume_per_atom_Å³": 10.39, "masses_Da": {"Si": 28.08, "N": 14.01}, "shortest_distance_between_the_supercell's_images_Å": 13.2, "the_struck_atom's_bonds_Å": {"Si": [1.73, 1.73, 1.73]}, "the_struck_atom's_Bader_charge": -2.31, "mean_Bader_charges": {"Si": 3.08, "N": -2.31}}, "direction": {"name": "about 3° off [1 1 −2 0], 22° from pointing at a bonded neighbour", "unit_vector": [0.523, 0.851, 0.045], "atoms_near_its_line": [{"element": "Si", "ahead_Å": 1.61, "aside_Å": 0.63}, {"element": "N", "ahead_Å": 2.37, "aside_Å": 1.57}, {"element": "N", "ahead_Å": 2.5, "aside_Å": 1.35}, {"element": "Si", "ahead_Å": 4.06, "aside_Å": 1.4}, {"element": "N", "ahead_Å": 4.82, "aside_Å": 0.24}]}, "threshold_displacement_energy_in_r²SCAN": {"for_any_lasting_damage": {"eV": 31.1, "between_eV": [29.7, 32.6]}, "for_a_vacancy_and_an_interstitial": {"eV": 31.1, "between_eV": [29.7, 32.6]}, "about": "Each is the middle of the two kicks that it lies between. The second needs an empty site: one that is left over when as many sites as possible are each given an atom of their own, within 0.8 of their shortest bond, or 0.65 for an atom of another element that has a nearer site. The second is usually sought up to three times the first, or 153 eV. The first also counts switched bonds and swapped atoms, if they cost over 0.5 eV. Either counts damage among any of the crystal's elements, and not only the struck one."}, "kicks_tried_in_r²SCAN": [{"kick_eV": 11.9, "outcome": "no damage: the crystal healed", "farthest_move_of_the_struck_atom_Å": 0.69, "most_kinetic_energy_of_another_atom_eV": 4.3, "fs": 108, "steps": 54, "drift_in_energy_as_percent_of_the_kick": 3.4}, {"kick_eV": 17.2, "outcome": "no damage: the crystal healed", "farthest_move_of_the_struck_atom_Å": 0.92, "most_kinetic_energy_of_another_atom_eV": 6.5, "fs": 154, "steps": 86, "drift_in_energy_as_percent_of_the_kick": 3.7}, {"kick_eV": 20.6, "outcome": "no damage: the crystal healed", "farthest_move_of_the_struck_atom_Å": 1.13, "most_kinetic_energy_of_another_atom_eV": 7.9, "fs": 174, "steps": 99, "drift_in_energy_as_percent_of_the_kick": 1.2}, {"kick_eV": 24.8, "outcome": "no damage: the crystal healed", "farthest_move_of_the_struck_atom_Å": 2.56, "most_kinetic_energy_of_another_atom_eV": 9.6, "fs": 251, "steps": 112, "drift_in_energy_as_percent_of_the_kick": 1.2}, {"kick_eV": 29.7, "outcome": "no damage: the crystal healed", "farthest_move_of_the_struck_atom_Å": 2.86, "most_kinetic_energy_of_another_atom_eV": 11.4, "fs": 329, "steps": 139, "drift_in_energy_as_percent_of_the_kick": 1.0}, {"kick_eV": 32.6, "outcome": "damage (empty sites: 1 N; atoms between sites or sharing one: 1 N)", "farthest_move_of_the_struck_atom_Å": 2.7, "most_kinetic_energy_of_another_atom_eV": 12.5, "stored_energy_eV": 9.69, "fs": 318, "steps": 132, "drift_in_energy_as_percent_of_the_kick": 0.4}, {"kick_eV": 35.7, "outcome": "damage (empty sites: 1 N; atoms between sites or sharing one: 1 N)", "farthest_move_of_the_struck_atom_Å": 2.76, "most_kinetic_energy_of_another_atom_eV": 13.6, "stored_energy_eV": 9.69, "fs": 314, "steps": 138, "drift_in_energy_as_percent_of_the_kick": 1.2}], "course_of_the_weakest_damaging_kick_in_r²SCAN": {"kick_eV": 32.6, "columns": ["fs", "the struck atom's distance from its site, Å", "its kinetic energy, eV", "the cell's potential energy, eV"], "rows": [[2.66, 0.54, 23.59, 8.73], [3.75, 0.72, 14.62, 16.41], [5.65, 0.9, 8.92, 14.75], [8.23, 1.06, 11.42, 8.01], [11.82, 1.3, 8.28, 12.64], [18.07, 1.83, 5.91, 13.16], [25.7, 2.39, 2.63, 16.99], [39.37, 2.69, 0.26, 25.14], [58.36, 2.54, 1.89, 25.57], [87.66, 2.31, 0.8, 19.46], [129.71, 1.83, 0.18, 18.88], [195.67, 2.26, 0.1, 18.17], [293.91, 2.63, 0.1, 15.69]], "highest_potential_energy": {"eV": 26.12, "as_percent_of_the_kick": 80, "fs": 53.3, "the_struck_atom's_distance_from_its_site_Å": 2.55}, "most_kinetic_energy_of_another_atom": {"element": "Si", "eV": 12.47, "fs": 8.2}, "closest_approaches_Å": {"N–N": 1.22, "N–Si": 1.13, "Si–Si": 2.23}, "error_of_the_PAW_files_for_two_free_atoms_that_close_as_percent_of_the_kick": {"N–N": 0.2, "N–Si": -0.2}}, "what_it_leaves_in_r²SCAN": {"kick_eV": 32.6, "the_struck_atom_ends": "on another site of its own element, 2.4 Å from its start", "empty_sites": [{"element": "N", "from_the_struck_atom's_site_Å": 0.0}], "atoms_out_of_place": 1, "those_atoms": [{"atom": "another N (number 78)", "moved_Å": 2.1, "nearest_site": "N", "from_that_site_Å": 1.26, "from_the_nearest_empty_site_or_its_periodic_image_Å": 4.57, "neighbours_Å": [["N", 1.62], ["Si", 1.71], ["Si", 1.8]]}], "atoms_that_took_a_like_atom's_site": 1, "stored_energy_eV": 9.69, "stored_as_percent_of_the_kick": 30}, "energies_by_method": {"about": "Single points in VASP, without spin, on the r²SCAN structures from the kick of 32.6 eV, each less the perfect cell's energy in the same method. They show how far the methods agree on the energies behind the threshold, and aren't thresholds themselves.", "potential_energy_of_its_highest_frame": {"r²SCAN": {"eV": 26.12}, "PBEsol": {"eV": 23.8, "percent_over_r²SCAN": -8.9}, "RPBE": {"eV": 23.89, "percent_over_r²SCAN": -8.6}, "HSE06": {"eV": 26.81, "percent_over_r²SCAN": 2.6}, "with_other_settings": {"r²SCAN on four k-points": {"eV": 26.14, "percent_over_r²SCAN": 0.1}, "r²SCAN at 900 eV, with the PAW files Si_GW, N_h_GW": {"eV": 26.19, "percent_over_r²SCAN": 0.3}}, "the_methods_agree_on_its_sign": true}, "energy_stored_in_the_relaxed_damage": {"r²SCAN": {"eV": 9.69}, "PBEsol": {"eV": 8.85, "percent_over_r²SCAN": -8.7}, "RPBE": {"eV": 8.87, "percent_over_r²SCAN": -8.4}, "HSE06": {"eV": 9.73, "percent_over_r²SCAN": 0.4}, "with_other_settings": {"r²SCAN on four k-points": {"eV": 9.7, "percent_over_r²SCAN": 0.1}, "r²SCAN at 900 eV, with the PAW files Si_GW, N_h_GW": {"eV": 9.7, "percent_over_r²SCAN": 0.1}}, "the_methods_agree_on_its_sign": true}, "spin": "In r²SCAN, a start from parallel moments on the atoms around the damage finds no lower state with spin."}, "projectiles_from_r²SCAN's_threshold_for_any_damage": {"about": "The least energy with which each could hand a free atom of this element 31.1 eV, in one head-on collision. These aren't a real ion's thresholds: it loses energy on its way in and pushes on several atoms at once, but in a compound can hand on more by way of another element's atom.", "ions_eV": {"H": 124.0, "He": 45.0, "B": 31.6, "F": 31.8, "Ar": 40.5, "As": 58.6, "Xe": 89.3}, "electron_keV": 170.0}, "structures": {"about": "Lengths are in Å, positions are Cartesian, and atoms are counted from 0.", "primitive_cell": {"symbols": ["Si", "Si", "Si", "Si", "Si", "Si", "N", "N", "N", "N", "N", "N", "N", "N"], "cell": [[7.6021, 0.0, 0.0], [-3.8011, 6.5836, 0.0], [0.0, 0.0, 2.9051]], "positions": [[-1.592, 5.0628, 2.1788], [5.3931, 1.5208, 0.7263], [3.5885, 3.9102, 0.7263], [0.2125, 2.6735, 2.1788], [1.3795, 5.431, 2.1788], [2.4215, 1.1527, 0.7263], [0.0, 4.3891, 2.1788], [3.8011, 2.1945, 0.7263], [2.3935, 0.2036, 2.1788], [1.4075, 6.38, 0.7263], [-2.428, 4.6126, 0.7263], [6.229, 1.9711, 2.1788], [2.7806, 4.409, 2.1788], [1.0204, 2.1746, 0.7263]]}, "struck_atom_of_the_primitive_cell": 6, "supercell_in_primitive_vectors": [[2, 1, 0], [1, -1, 1], [1, 0, -4]], "struck_atom_of_the_supercell": {"number": 6, "starts_at": [0.0, 4.389, 2.179]}, "supercell_after_the_kick_of_32.6_eV": {"symbols": ["Si", "Si", "Si", "Si", "Si", "Si", "N", "N", "N", "N", "N", "N", "N", "N", "Si", "Si", "Si", "Si", "Si", "Si", "N", "N", "N", "N", "N", "N", "N", "N", "Si", "Si", "Si", "Si", "Si", "Si", "N", "N", "N", "N", "N", "N", "N", "N", "Si", "Si", "Si", "Si", "Si", "Si", "N", "N", "N", "N", "N", "N", "N", "N", "Si", "Si", "Si", "Si", "Si", "Si", "N", "N", "N", "N", "N", "N", "N", "N", "Si", "Si", "Si", "Si", "Si", "Si", "N", "N", "N", "N", "N", "N", "N", "N", "Si", "Si", "Si", "Si", "Si", "Si", "N", "N", "N", "N", "N", "N", "N", "N", "Si", "Si", "Si", "Si", "Si", "Si", "N", "N", "N", "N", "N", "N", "N", "N", "Si", "Si", "Si", "Si", "Si", "Si", "N", "N", "N", "N", "N", "N", "N", "N", "Si", "Si", "Si", "Si", "Si", "Si", "N", "N", "N", "N", "N", "N", "N", "N", "Si", "Si", "Si", "Si", "Si", "Si", "N", "N", "N", "N", "N", "N", "N", "N", "Si", "Si", "Si", "Si", "Si", "Si", "N", "N", "N", "N", "N", "N", "N", "N", "Si", "Si", "Si", "Si", "Si", "Si", "N", "N", "N", "N", "N", "N", "N", "N"], "cell": [[11.4032, 6.5836, 0.0], [11.4032, -6.5836, 2.9051], [7.6021, 0.0, -11.6204]], "positions": [[-1.48, 4.95, 2.21], [5.38, 1.52, 0.71], [3.58, 3.9, 0.71], [0.19, 2.71, 2.18], [1.43, 5.49, 2.19], [2.41, 1.15, 0.73], [-1.03, 6.6, 2.27], [3.79, 2.19, 0.72], [2.36, 0.2, 2.18], [1.45, 6.37, 0.72], [-2.36, 4.58, 0.75], [6.21, 2.0, 2.15], [2.74, 4.39, 2.18], [1.01, 2.21, 0.73], [6.02, 5.06, -6.52], [13.01, 1.53, -7.99], [11.19, 3.9, -7.98], [7.81, 2.67, -6.55], [9.01, 5.42, -6.52], [10.02, 1.16, -8.0], [7.62, 4.39, -6.61], [11.39, 2.19, -8.01], [9.96, 0.21, -6.55], [9.09, 6.37, -7.97], [5.22, 4.57, -7.98], [13.75, 2.07, -6.53], [10.39, 4.39, -6.53], [8.62, 2.21, -8.01], [6.01, 5.07, -3.63], [12.98, 1.54, -5.09], [11.2, 3.9, -5.07], [7.8, 2.67, -3.65], [8.99, 5.43, -3.63], [10.01, 1.15, -5.09], [7.6, 4.39, -3.66], [11.38, 2.19, -5.07], [9.98, 0.2, -3.64], [9.02, 6.37, -5.08], [5.18, 4.6, -5.08], [13.83, 1.97, -3.63], [10.38, 4.41, -3.63], [8.61, 2.18, -5.1], [6.0, 5.07, -0.73], [13.0, 1.52, -2.18], [11.19, 3.91, -2.18], [7.8, 2.68, -0.78], [8.98, 5.43, -0.73], [10.02, 1.15, -2.19], [7.59, 4.4, -0.76], [11.4, 2.19, -2.18], [9.99, 0.21, -0.73], [9.01, 6.38, -2.18], [5.17, 4.62, -2.18], [13.83, 1.97, -0.72], [10.38, 4.41, -0.73], [8.62, 2.17, -2.21], [5.98, 5.1, 2.17], [12.99, 1.52, 0.73], [11.19, 3.91, 0.73], [7.76, 2.76, 2.05], [8.98, 5.44, 2.17], [10.01, 1.17, 0.73], [7.57, 4.46, 2.09], [11.4, 2.2, 0.73], [10.04, 0.19, 2.16], [9.02, 6.39, 0.71], [5.14, 4.64, 0.72], [13.82, 1.97, 2.19], [10.38, 4.42, 2.17], [8.61, 2.19, 0.66], [13.64, 5.01, -6.54], [20.57, 1.53, -7.98], [18.76, 3.87, -7.99], [15.45, 2.51, -6.58], [16.56, 5.38, -6.53], [17.59, 1.03, -7.93], [15.21, 4.32, -6.52], [18.97, 2.15, -7.95], [15.93, 1.04, -7.5], [16.61, 6.36, -7.99], [12.76, 4.63, -8.0], [21.44, 1.96, -6.54], [18.0, 4.4, -6.53], [16.29, 2.48, -8.18], [13.62, 5.05, -3.63], [20.62, 1.53, -5.07], [18.8, 3.9, -5.08], [15.44, 2.66, -3.64], [16.59, 5.42, -3.63], [17.68, 1.1, -5.07], [15.21, 4.37, -3.63], [19.03, 2.18, -5.06], [17.62, 0.19, -3.59], [16.61, 6.36, -5.09], [12.77, 4.61, -5.08], [21.45, 1.97, -3.62], [18.0, 4.4, -3.63], [16.27, 2.13, -5.06], [13.61, 5.06, -0.72], [20.6, 1.52, -2.18], [18.8, 3.91, -2.17], [15.41, 2.68, -0.72], [16.59, 5.43, -0.73], [17.63, 1.15, -2.16], [15.2, 4.39, -0.72], [19.01, 2.19, -2.17], [17.59, 0.21, -0.71], [16.61, 6.37, -2.18], [12.78, 4.61, -2.18], [21.44, 1.97, -0.73], [17.99, 4.41, -0.72], [16.22, 2.17, -2.17], [13.6, 5.05, 2.18], [20.6, 1.52, 0.72], [18.8, 3.91, 0.73], [15.41, 2.68, 2.18], [16.59, 5.44, 2.18], [17.62, 1.16, 0.74], [15.2, 4.4, 2.18], [19.0, 2.2, 0.73], [17.59, 0.22, 2.19], [16.61, 6.38, 0.72], [12.77, 4.61, 0.73], [21.44, 1.97, 2.17], [18.01, 4.43, 2.19], [16.22, 2.18, 0.73], [21.2, 5.06, -6.54], [28.2, 1.52, -8.0], [26.42, 3.93, -7.98], [23.02, 2.69, -6.53], [24.19, 5.44, -6.54], [25.22, 1.18, -7.99], [22.81, 4.4, -6.54], [26.61, 2.21, -7.99], [25.17, 0.23, -6.54], [24.21, 6.39, -7.99], [20.37, 4.58, -7.99], [29.04, 1.97, -6.54], [25.61, 4.42, -6.53], [23.83, 2.2, -7.99], [21.22, 5.06, -3.63], [28.19, 1.5, -5.08], [26.41, 3.9, -5.09], [23.03, 2.68, -3.62], [24.2, 5.44, -3.64], [25.22, 1.15, -5.07], [22.82, 4.4, -3.62], [26.61, 2.19, -5.09], [25.2, 0.18, -3.63], [24.22, 6.39, -5.09], [20.39, 4.6, -5.08], [29.04, 1.96, -3.64], [25.61, 4.42, -3.64], [23.83, 2.19, -5.08], [21.22, 5.07, -0.72], [28.2, 1.5, -2.19], [26.4, 3.9, -2.19], [23.02, 2.68, -0.73], [24.2, 5.43, -0.73], [25.23, 1.13, -2.18], [22.81, 4.39, -0.71], [26.61, 2.18, -2.19], [25.2, 0.19, -0.72], [24.23, 6.38, -2.18], [20.39, 4.61, -2.18], [29.03, 1.96, -0.74], [25.59, 4.4, -0.74], [23.84, 2.17, -2.18], [21.23, 5.07, 2.18], [28.19, 1.51, 0.71], [26.4, 3.9, 0.71], [23.02, 2.67, 2.17], [24.2, 5.43, 2.17], [25.22, 1.15, 0.72], [22.82, 4.39, 2.24], [26.6, 2.19, 0.71], [25.17, 0.21, 2.18], [24.23, 6.38, 0.72], [20.4, 4.6, 0.73], [29.02, 1.97, 2.16], [25.58, 4.39, 2.16], [23.83, 2.18, 0.73]]}}, "run_times": ["r²SCAN relaxation of the crystal's own cell in VASP (14 atoms): 129 s on 16 vCPUs (Intel Xeon).", "r²SCAN relaxation in VASP (182 atoms): 429 s on 32 vCPUs (AMD EPYC).", "a leg of a r²SCAN trajectory in VASP, 18 runs (182 atoms): 1,107 to 3,737 s each on 32 vCPUs (AMD EPYC, Intel Xeon).", "r²SCAN relaxation after a trajectory, in VASP, 2 runs (182 atoms): 519 to 669 s each on 32 vCPUs (AMD EPYC, Intel Xeon).", "single points in VASP (r²SCAN, PBEsol, RPBE), 3 runs (182 atoms): 213 to 2,126 s each on 32 vCPUs (AMD EPYC).", "single point in VASP (r²SCAN), 7 runs (182 atoms): 281 to 1,389 s each on 32 vCPUs (AMD EPYC, Intel Xeon).", "single points in VASP (r²SCAN, HSE06), 3 runs (182 atoms): 1,169 to 1,742 s each on 32 vCPUs (AMD EPYC).", "r²SCAN single point in VASP, with Bader's charges by critic2 (182 atoms): 214 s on 32 vCPUs (AMD EPYC)."]}